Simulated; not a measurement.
{"formula": "SiS2", "space_group": "P2_1/c", "property": "Seebeck coefficient against doping and temperature", "of": {"carriers": "holes"}, "method": {"name": "Boltzmann equation at a constant relaxation time, on HSE06's bands with spin–orbit coupling, as our own script fitted them to its levels and r²SCAN's", "program": "The DFT code and BoltzTraP2 26.3.1"}, "notes": ["BoltzTraP2 interpolated the bands from 283 k-points that symmetry leaves distinct, and misses further points near the edges by about 2 meV.", "Each mass is that of one parabolic band with as many holes and the same conductivity or Seebeck coefficient.", "The values without an axis are for grains of all orientations side by side. In so low a symmetry the axes are the conductivity's principal ones, which are found anew at each doping and temperature.", "While one sign of carrier conducts, the coefficient depends on how the relaxation time changes with energy, and not on its length. The second set of values has scattering in proportion to the density of states, which in doped crystals missed measurements by more, nearly always falling short, and sometimes had the wrong sign.", "Doping only moves the Fermi level in the static crystal's bands, which is crude at 10²¹ per cm³. Phonon drag and polarons are left out, and whether the crystal can be so doped or so heated isn't calculated.", "The remaining notes are on the crystal's structure and ground state.", "The gap in r²SCAN+rVV10 is typically 20 to 30% too narrow, by our tests."], "caution": "Some of these results are doubtful; see the notes after them.", "values": {"net_doping_per_cm3": [1e+18, 1e+19, 1e+20, 1e+21], "seebeck_coefficient_microvolt_per_K": {"300 K": [692, 494, 301, 128], "600 K": [773, 575, 377, 183], "900 K": [808, 610, 412, 214]}, "seebeck_coefficient_with_scattering_by_density_of_states_microvolt_per_K": {"300 K": [613, 416, 228, 92], "600 K": [723, 525, 329, 146], "900 K": [771, 572, 374, 181]}, "seebeck_coefficient_by_axis_microvolt_per_K": {"best conducting": {"300 K": [698, 500, 307, 133], "600 K": [776, 577, 379, 184], "900 K": [806, 608, 409, 211]}, "second": {"300 K": [691, 493, 299, 130], "600 K": [776, 578, 380, 188], "900 K": [813, 615, 417, 220]}, "third": {"300 K": [677, 479, 285, 107], "600 K": [754, 556, 358, 166], "900 K": [802, 604, 406, 212]}}, "conductivity_over_relaxation_time_1e18_per_ohm_m_s": {"300 K": [0.014, 0.14, 1.4, 12], "600 K": [0.011, 0.11, 1.1, 10], "900 K": [0.0088, 0.088, 0.87, 8.1]}, "conductivity_over_relaxation_time_by_axis_1e18_per_ohm_m_s": {"best conducting": {"300 K": [0.02, 0.2, 2.0, 18], "600 K": [0.016, 0.16, 1.6, 15], "900 K": [0.013, 0.13, 1.3, 12]}, "second": {"300 K": [0.016, 0.16, 1.5, 13], "600 K": [0.012, 0.12, 1.2, 11], "900 K": [0.01, 0.1, 1.0, 9.4]}, "third": {"300 K": [0.0064, 0.063, 0.61, 4.8], "600 K": [0.0042, 0.042, 0.42, 3.6], "900 K": [0.0032, 0.032, 0.32, 2.9]}}, "fermi_level_below_the_valence_band_top_eV": {"300 K": [-0.14, -0.08, -0.02, 0.06], "600 K": [-0.35, -0.23, -0.11, 0.03], "900 K": [-0.57, -0.4, -0.22, -0.02]}, "conductivity_mass_in_electron_masses": {"300 K": [2.0, 2.0, 2.1, 2.4], "600 K": [2.6, 2.6, 2.6, 2.8], "900 K": [3.2, 3.2, 3.2, 3.5]}, "seebeck_mass_in_electron_masses": {"300 K": [4.7, 4.7, 4.8, 4.9], "600 K": [4.4, 4.4, 4.3, 4.1], "900 K": [3.8, 3.8, 3.8, 3.6]}, "highest_power_factor_over_relaxation_time_1e10_W_per_m_K2_s": {"300 K": 20, "600 K": 34, "900 K": 37}, "doping_at_that_power_factor_per_cm3": {"300 K": 7e+20, "600 K": 1e+21, "900 K": 1e+21}, "seebeck_coefficient_at_that_power_factor_microvolt_per_K": {"300 K": 152, "600 K": 183, "900 K": 214}, "gap_of_these_bands_eV": 4.07}, "structure": {"cell": {"a": 6.192, "b": 7.814, "c": 5.843, "beta": 103.78}, "sites": [["Si", "4e", 0.1223, 0.1352, 0.1171], ["S", "4e", 0.2286, 0.6065, 0.5115], ["S", "4e", 0.2521, 0.1412, 0.4903]], "relaxed_in": "r²SCAN+rVV10", "starting_structure": "a calculated one from the Materials Project"}, "ground_state": {"method": "r²SCAN+rVV10", "program": "dft", "energy_above_hull_meV_per_atom": 0, "magnetic_order": "none"}, "notes_on_the_results": {"notes": ["The bands are r²SCAN's, corrected by a fit to HSE06's own levels at 57 k-points. Near the edges the fit misses a point that is left out of it by about 3 meV, on average.", "The bands have a gap of 4.07 eV, against a gap of 3.41 eV in r²SCAN with spin–orbit coupling.", "Within 0.3 eV of their top, the valence bands have maxima at a point near k = (0.32, 0.4, 0.39) (4 valleys), at the zone-boundary point k = (0.5, 0, 0) (one valley, 0.21 eV lower), at Γ (one valley, 0.26 eV lower) and at the zone-boundary point k = (0.5, 0, −0.5) (one valley, shared by 2 bands, 0.27 eV lower). Here k is in the reciprocal axes of the conventional cell. Valleys with a barrier of under 15 meV between them count as one.", "The highest power factor is sought among the dopings of 10¹⁷ to 10²¹ per cm³ that give the coefficient the carriers' own sign, and leave the Fermi level within 0.5 eV of the gap. At 600 and 900 K it is still rising at one of those limits."], "on_the_method": {"known_error": "In our only tests with gaps over 1 eV in r²SCAN, on three oxides and TiCoSb, whose gaps reach 2.2 eV, it fell short of all 14 measured coefficients, typically by a third."}}, "run_times": {"this_property": ["r²SCAN single point, 2 runs (12 atoms): 7 s (36 k-points) and 8 s (150 k-points) on 4 vCPUs.", "r²SCAN single point with band energies, 2 runs (12 atoms, 36 k-points): 8 s (bands at 20 k-points) and 20 s (bands at 109 k-points) on 4 vCPUs (Intel Xeon 6975P-C).", "r²SCAN+SOC single point with band energies, 7 runs (12 atoms, 36 k-points): from 5 s (bands at 9 k-points) to 20 s (bands at 109 k-points) on 16 vCPUs (AMD EPYC), summing to 85 s.", "Gaussian-process model of a hybrid's correction to the bands, 3 runs: 2 s each on 4 vCPUs (AMD EPYC), summing to 6 s.", "HSE06+SOC single point with band energies, 2 runs (12 atoms, 20 k-points, light settings): 2.0 min (bands at 20 k-points) and 4.6 min (bands at 28 k-points) on 16 vCPUs.", "BoltzTraP2, band interpolation and Boltzmann transport (12 atoms, 12 bands, 283 irreducible k-points): 5 s on 4 vCPUs (AMD EPYC).", "BoltzTraP2, band interpolation and search for valleys (12 atoms, 12 bands, 283 irreducible k-points): 3 s on 4 vCPUs (AMD EPYC).", "Together these used 2.2 vCPU-hours."]}}